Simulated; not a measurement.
{"formula": "LaVO4", "space_group": "P2_1/c", "property": "the optical frequencies, with the atoms that move in each", "method": {"name": "lattice dynamics at Γ, starting from the crystal as relaxed in B3LYP", "program": "our DFT code", "run_in": "B3LYP", "as_run": ["Our DFT code calculated the vibrations at Γ by perturbation theory in B3LYP, for the relaxed crystal. The force constants come from a coarser k-mesh than usual, and are corrected by the change that r²SCAN shows between the two."], "in_general": "The harmonic frequencies at the zone centre of the primitive cell are calculated in the ground state's own method and magnetic order, for a metal or an insulator. They leave out the longitudinal shift, anharmonicity and the rest of the zone, so they can't show that a crystal is stable. Against 15 or more crystals' measurements, r²SCAN's and HSE06's highest frequency was typically 2 or 3% off, more if soft. Our DFT code gives the force constants, or VASP the forces on displaced atoms, from which our own scripts take them. The scripts impose the crystal's symmetry and the acoustic sum rule, and find the modes."}, "notes": ["Our DFT code calculated the vibrations at Γ by perturbation theory in B3LYP, for the relaxed crystal. The force constants come from a coarser k-mesh than usual, and are corrected by the change that r²SCAN shows between the two."], "structure": {"cell": {"a": 6.8, "b": 7.358, "c": 8.487, "beta": 125.67}, "sites": [["La", "4e", 0.1825, 0.1531, 0.2789], ["V", "4e", 0.3114, 0.6615, 0.1992], ["O", "4e", 0.1156, 0.6586, 0.6143], ["O", "4e", 0.1765, 0.0024, 0.7507], ["O", "4e", 0.3459, 0.5995, 0.0245], ["O", "4e", 0.398, 0.2153, 0.1176]], "relaxed_in": "B3LYP", "starting_structure": "a measured one from the Crystallography Open Database"}, "values": {"lowest_optical_vibration_at_Γ_in_cm⁻¹": 70, "highest_vibration_at_Γ_without_the_longitudinal_shift_in_cm⁻¹": 900}, "notes_on_the_results": {"notes": ["Optical vibrations at Γ in cm⁻¹, each with the element that has the largest share of its kinetic energy: 70 (80% La), 70 (75% La), 80 (81% La), 84 (61% La), 90 (79% La), 98 (82% La), 103 (64% La), 104 (92% La), 112 (63% La), 126 (73% O), 127 (49% La), 135 (47% O), 138 (47% O), 144 (46% O), 147 (53% O), 148 (77% O), 150 (50% O), 151 (82% O), 158 (48% O), 164 (40% O), 169 (66% O), 178 (56% O), 185 (79% O), 187 (82% O), 188 (54% O), 208 (79% O), 211 (87% O), 214 (62% O), 222 (92% O), 230 (86% O), 238 (80% O), 244 (96% O), 249 (95% O), 301 (94% O), 302 (87% O), 316 (84% O), 320 (95% O), 337 (87% O), 338 (93% O), 351 (93% O), 353 (87% O), 366 (96% O), 369 (95% O), 384 (96% O), 393 (85% O), 401 (88% O), 404 (90% O), 422 (81% O), 427 (91% O), 435 (75% O), 438 (91% O), 440 (78% O), 481 (80% O), 769 (64% O), 774 (65% O), 775 (63% O), 793 (64% O), 795 (63% O), 797 (67% O), 813 (68% O), 824 (70% O), 838 (68% O), 845 (73% O), 848 (67% O), 869 (83% O), 874 (99% O), 886 (90% O), 888 (98% O), 900 (83% O). In a polar crystal these are the transverse frequencies.", "Each element's frequency in cm⁻¹, if one of its atoms moved in every primitive cell, all in step, with the other atoms held, as a root mean square over sites and directions: La 122, V 518 and O 489. The root mean square of all the frequencies at Γ, with the three acoustic ones as zero, is 454 cm⁻¹."]}, "run_times": {"this_calculation": ["Our DFT code, B3LYP DFPT Γ-point phonons with their ground state (24 atoms, 12 k-points): 32 min on 16 vCPUs (AMD EPYC).", "Our DFT code, r²SCAN DFPT Γ-point phonons with their ground state, 2 runs (24 atoms): 29 s (12 k-points) and 52 s (30 k-points) on 16 vCPUs (Intel Xeon).", "Together these used 8.9 vCPU-hours."]}}